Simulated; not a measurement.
{"formula": "VPd6Au2", "space_group": "P-62m", "property": "magnetic moments under pressure", "method": {"name": "r²SCAN, from cells of slightly less and more volume with the shape and atoms relaxed, at 0 K", "program": "dft", "known_error": "In our tests of r²SCAN on three strongly magnetic metals, the net moment's fall with pressure was within 12% of the measured one in two of them, but three times too small in YFe₂, and in 29 crystals whose d ln m/d ln V was 1 or more, another meta-GGA found no magnetic order in half, and typically differed by a factor of two in the rest."}, "notes": ["The values leave out spin–orbit coupling."], "caution": "The crystal's structure or ground state is in some doubt; see the notes after the results.", "structure": {"cell": {"a": 7.598, "c": 2.784}, "sites": [["V", "1a", 0, 0, 0], ["Pd", "3f", 0.3435, 0, 0], ["Pd", "3g", 0.7155, 0, 0.5], ["Au", "2d", "1/3", "2/3", 0.5]], "relaxed_in": "r²SCAN", "starting_structure": "a calculated one from the Alexandria database"}, "values": {"log_moment_slope_with_log_volume": 2.64, "hydrostatic_bulk_modulus_GPa": 167}, "ground_state": {"method": "r²SCAN", "program": "dft", "energy_above_hull_meV_per_atom": 13, "magnetic_order": "antiferromagnetic"}, "notes_on_the_results": {"notes": ["With 2% less and more volume (steps of 0.02 in ln V), and the shape and atoms relaxed, in the same magnetic order, the pressure changes by +3.53 and −3.13 GPa, which is a bulk modulus of 167 GPa. Each 1% of volume changes a by 0.31% and c by 0.37%.", "The integral of the spin density's size, which is 0.14 μB per atom, changes by −5.45% when squeezed and by +5.12% when stretched, so d ln m/d ln V is 2.64.", "The remaining notes are on the crystal's structure and ground state.", "Only some starts reach its moments, and DFT often gives such a metal moments that the real one lacks, so this one's may not be real."]}, "run_times": {"this_property": ["r²SCAN relaxation in a fixed cell, 5 runs (18 atoms, 441 k-points, spin-polarised): from 56 s (1 step) to 81 s (3 steps) on 16 vCPUs (AMD EPYC), summing to 6.0 min."]}}